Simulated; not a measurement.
{"formula": "Si2ON2", "space_group": "Cmc2_1", "property": "point defect", "of": {"defect": "interstitial Au"}, "method": {"name": "DD-RSH-CAM supercell at one k-point, with the atoms relaxed from where r²SCAN left them after a search in PBEsol, and corrected for its size, with r²SCAN's changes of energy in a larger supercell of 160 atoms", "program": "VASP 6.6.1, with our DFT code for the band gap and the permittivities, and pydefect 0.10.1 for the correction", "known_error": "Only four levels of V to Ni in semiconductors were checked, which were 0.5 eV from measured ones on average and up to 1.2; those tests had no larger supercell, no relaxation in the hybrid and no 4d or 5d guest. This method failed a later check on impurities of many sorts, though it would have passed without the cases in Ge. It missed 6 of 24 measured levels, and we allowed at most a fifth. With each missed one put at a band edge, it was off by 19% of the gap on average, and a guess of mid-gap by 28%. That leaves out 82 more, which it hadn't settled or hadn't been run for. Of the 17 in hosts other than Ge it missed 3, and was off by 14%, against that guess's 25%."}, "notes": ["Charges from +3 to −3 were calculated, in a supercell of 80 atoms whose images lie 10.5 Å apart. There, at one mean-value k-point, away from Γ, VASP relaxed 34 defect structures with PBEsol, and then, with r²SCAN, the best at each charge that the defect held. A relaxation stops, often at its first step in the second functional, once it is predicted to gain under 4 meV more in the first or 8 meV in the second, and that gain is counted. One that runs out of steps may have up to 50 meV left. The size correction (after Kumagai and Oba) uses a static permittivity of 5.3 to 6.4 by axis.", "The study in r²SCAN has these doubts. A charge more negative than −1 would be unusual for this defect, and isn't counted. Its last electrons may be trapped on the host's atoms beside it. Whether a charge more negative than −1 is stable isn't known, since that turns on an energy that this method can't give. The hybrid started only from its structures, so a level beside a charge of −3 isn't settled here either.", "Where Au has a partly filled d or f shell, its levels are less sure, since its starting structures and spins come from semilocal functionals, and a hybrid too can misplace such a shell.", "Each charge's spin was chosen at a k-point that splits degenerate levels, and in PBEsol unless another came close there, so a higher one may be the true one. Only its likeliest places were calculated, so a lower one may have been missed. Only the nearest neighbours are listed, so longer bonds may be left out.", "Spin–orbit coupling is left out, though it is strong in the 5d shell of Au, so any level or spin that involves that shell is less sure.", "The remaining notes are on the crystal's structure and ground state.", "The gap in r²SCAN is typically 20 to 30% too narrow, by our tests."], "caution": "Some of these results are doubtful; see the notes after them.", "structure": {"cell": {"a": 8.885, "b": 5.501, "c": 4.856}, "sites": [["Si", "8b", 0.1768, 0.1506, 0], ["O", "4a", 0, 0.2108, 0.0513], ["N", "8b", 0.2183, 0.1241, 0.6552]], "relaxed_in": "r²SCAN", "starting_structure": "a measured one from the Crystallography Open Database"}, "values": {"host_band_gap_eV": 8.13, "stable_charges": [2, 1, 0, -1], "further_charges_may_be_stable": true, "transition_levels": [{"charges": "+2/+1", "above_valence_band_eV": 0.49, "below_conduction_band_eV": 7.64}, {"charges": "+1/0", "above_valence_band_eV": 4.83, "below_conduction_band_eV": 3.3}, {"charges": "0/-1", "above_valence_band_eV": 5.51, "below_conduction_band_eV": 2.63}], "capture_of_a_carrier": {"charge_before": 0, "captures": "hole", "zero_phonon_line_eV": 4.83, "relaxation_energy_eV": 1.04, "mean_phonon_energy_meV": 71, "huang_rhys_factor": 14.7, "classical_barrier_to_nonradiative_capture_eV": 3.44, "emission_peak_if_radiative_eV": 3.79, "emission_width_at_300_K_eV": 0.68}}, "ground_state": {"method": "r²SCAN", "program": "our DFT code", "energy_above_hull_meV_per_atom": 0, "magnetic_order": "none"}, "notes_on_the_results": {"notes": ["VASP then relaxed the perfect cell and seven of the defect's structures in DD-RSH-CAM, on the same lattice. The perfect cell's atoms moved by up to 0.10 Å, which gained 0.27 eV, and the defect's structures were given the same moves beforehand. The valence-band top is the perfect cell's highest level, moved by r²SCAN's step from its k-point to the true top. The gap of 8.13 eV is DD-RSH-CAM's by our DFT code on r²SCAN's structure, less the 0.11 eV by which relaxing narrowed it at the cell's k-point. DD-RSH-CAM's share of exact exchange falls from 100% at short range to 31% at long range, which is the inverse of the crystal's electronic permittivity, and is half way between at 0.3 Å.", "With r²SCAN, VASP also relaxed the states that are stable or nearly so in a larger supercell, of 160 atoms whose images lie 13.2 Å apart, and corrected them likewise. That changed their energies by −0.05 eV at +2, −0.02 eV at +1, −0.01 eV at 0, +0.04 eV at −1, +0.10 eV at −2 and +0.03 eV at −3. DD-RSH-CAM wasn't run in that cell, and its energies at those charges are given the same changes.", "As the Fermi level rises through the gap, the defect's charge seems to go from +2 to +1, then 0, then −1, then −3. (+2/+1) lies 0.49 eV above the valence-band top and 7.64 eV below the conduction-band bottom. (+1/0) lies 4.83 eV above the valence-band top and 3.30 eV below the conduction-band bottom. (0/−1) lies 5.51 eV above the valence-band top and 2.63 eV below the conduction-band bottom. (−1/−3) isn't settled, and came out 7.68 eV above the valence-band top and 0.46 eV below the conduction-band bottom. It takes more than one electron at once (negative U), and there the charge −2 lies 0.10 eV higher.", "Counting from the valence-band top, the study from r²SCAN's energies, in HSE06's gap of 6.6 eV, has (+2/+1) at 0.07 eV; (+1/0) at 3.58 eV; (0/−1) at 3.98 eV; (−1/−3) at 6.30 eV. That puts (+2/+1) 6.53 eV, (+1/0) 3.02 eV, (0/−1) 2.63 eV and (−1/−3) 0.31 eV below HSE06's conduction-band bottom. Not all of that study's levels are settled.", "At a charge of +2, with one unpaired electron and 43% of the atoms' spin on one Au, it has 3 N at 2.26 to 2.72 Å and 3 O at 2.38 to 2.76 Å. At a charge of +1, it has 3 O at 2.37 to 2.76 Å and 4 N at 2.44 to 2.91 Å. At a charge of 0, with one unpaired electron and 61% of the atoms' spin on one Au, it has 3 O at 2.55 to 2.94 Å, 6 N at 2.67 to 2.98 Å and 4 Si at 2.87 to 3.05 Å. At a charge of −1, it has 2 Si at 2.45 Å, 2 O at 2.44 to 2.66 Å and 4 N at 2.71 to 2.90 Å, and one O atom has moved 0.8 Å away from it. At a charge of −3, it has 6 Si at 2.60 to 3.04 Å, 2 O at 2.72 to 2.95 Å and 6 N at 2.82 to 3.15 Å, and 2 O atoms have moved 0.8 to 1.1 Å away from it.", "At a charge of +3 it can rearrange, but the best such structure that was found misses being stable by 0.66 eV where it comes nearest: it has 3 N at 2.11 to 2.42 Å and 1 O at 2.15 Å.", "The defect's own relaxation in DD-RSH-CAM gained 0.25 eV at +3, 0.07 eV at +2, 0.04 eV at +1, 0.04 eV at 0, 0.07 eV at −1, 0.10 eV at −2 and 0.18 eV at −3.", "At a charge of 0 the defect can capture a hole from the valence-band top, which frees 4.83 eV. The atoms then move, by 3.1 amu^½ Å in mass-weighted distance, and give 1.04 eV to phonons, so the emission peaks at 3.79 eV. Of that relaxation, 0.30 eV is the correction for the cell's size, mostly for the ions' polarisation beyond it. The motion and its forces are only those within the cell. By the forces that set off that motion, the phonons' mean energy is 71 meV, and so the Huang–Rhys factor is 15. That makes the band 0.64 eV wide at half its height in the cold, and 0.68 eV at 300 K. The two states' parabolas cross 3.4 eV up, which is the classical barrier to capture without light. Any error in DD-RSH-CAM's gap passes into these energies. Stiff modes rule the phonons' mean energy, so the Huang–Rhys factor is a lower bound. This isn't the light of a transition within Au's own d or f shells, which wasn't calculated. This hybrid's light wasn't checked against measurement.", "In the study in r²SCAN, the last hole at a charge of +2 is bound hardly more deeply, if at all, than one that traps itself in the perfect crystal, which gains 0.26 eV with its self-interaction avoided. So it may belong or pass to the host, and that charge may not be stable. In our tests on nine oxides of Zn, Cd or main-group metals, DD-RSH-CAM's gap was always wider than the measured one, by 0.7 eV on average. So this gap may be too wide, and levels may lie nearer one edge or both than is given.", "The functionals r²SCAN, HSE06 and DD-RSH-CAM agree that this defect can turn positive (a donor level) or negative (an acceptor level), but not on its charges: in r²SCAN and DD-RSH-CAM it is stable at a charge of +2, +1, 0 and −1; in HSE06 at +1, 0 and −1. A level counts here however deep it is, and needn't dope the crystal. Further charges may be stable in each. Of the levels that can be compared, (0/−1) differs most: r²SCAN, HSE06 and DD-RSH-CAM put it 60%, 62% and 68% of the way up their gaps, and differ by 8% of the gap. These results aren't independent: each hybrid starts from r²SCAN's structures and spins and tries no other charge, and r²SCAN takes HSE06's band edges."]}, "run_times": {"this_property": ["Our DFT code, r²SCAN DFPT permittivity and Born charges with their ground state (10 atoms, 72 k-points, further k-points of its own for the field's response): 9 s on 4 vCPUs (AMD EPYC).", "Our DFT code, RPA@r²SCAN dielectric matrix at one q-point with its ground state (10 atoms, 6 k-points, 1,065 empty bands, 150 eV screening cutoff): 17 s on 16 vCPUs (AMD EPYC).", "Our DFT code, DD-RSH-CAM single point (10 atoms, 60 k-points): 16 s on 16 vCPUs (AMD EPYC).", "Our DFT code, DD-RSH-CAM's screened stand-in single point with band energies (10 atoms, 60 k-points, bands at 2 k-points): 23 s on 16 vCPUs (AMD EPYC).", "Our DFT code, r²SCAN single point (10 atoms, 72 k-points): 4 s on 4 vCPUs (AMD EPYC).", "Our DFT code, HSE06 single point with band energies (10 atoms, 60 k-points, bands at 2 k-points): 28 s on 16 vCPUs (AMD EPYC).", "Our DFT code, r²SCAN single point with band energies (10 atoms, 180 k-points, bands at 4 k-points): 5 s on 4 vCPUs (AMD EPYC).", "Our DFT code, r²SCAN DFPT Γ-point phonons, permittivity and Born charges with their ground state (10 atoms, 72 k-points, further k-points of its own for the field's response): 14 s on 16 vCPUs (AMD EPYC).", "pydefect, finite-size charge corrections, 50 runs: 2 to 3 s each on 4 vCPUs, summing to 1.8 min.", "Its runs, timed or not, include those on the perfect crystal, and the semilocal search for the defect's structures."]}}